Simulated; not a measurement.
{"formula": "Hg2AuInS4", "space_group": "I-42m", "property": "relaxed structure and formation energy", "method": {"name": "r²SCAN+rVV10", "program": "dft"}, "notes": ["A learned potential took the relaxation's first steps, and DFT finished it. No distortion of lower symmetry was looked for, except any that an order of spins or orbitals brings, so the crystal may be unstable against one.", "The values with spin–orbit coupling rest on a further run, with no atom moved. All the others leave it out.", "The hull is built from a list of measured and predicted phases of these elements, in the same method. Most of those were relaxed by a learned potential and then loosely by DFT, which in a few left the potential's cell as it was.", "In our tests the cohesive energies of 22 transition metals missed by 0.4 eV per atom on average, and a compound carries its elements' errors in proportion.", "Our list of phases has no other structure of this formula, so none was compared.", "Its two gaps alone don't show whether spin–orbit coupling has inverted the bands."], "caution": "Some of these results are doubtful; see the notes after them.", "structure": {"cell": {"a": 5.829, "c": 11.639}, "sites": [["Hg", "4d", 0, 0.5, 0.25], ["Au", "2a", 0, 0, 0], ["In", "2b", 0, 0, 0.5], ["S", "8i", 0.2491, 0.2491, 0.3803]], "relaxed_in": "r²SCAN+rVV10", "before_relaxation": {"source": "a calculated one from the Alexandria database", "space_group": "I-42m", "cell": {"a": 5.921, "c": 11.828}, "sites": [["Hg", "4d", 0, 0.5, 0.25], ["Au", "2a", 0, 0, 0], ["In", "2b", 0, 0, 0.5], ["S", "8i", 0.2494, 0.2494, 0.3809]]}}, "values": {"formation_energy_eV_per_atom": -0.283, "energy_above_hull_meV_per_atom": 106, "cohesive_energy_eV_per_atom": 2.81, "band_gap_eV": 0.0, "states_at_fermi_level_per_eV_per_atom": 0.006, "unenhanced_sommerfeld_coefficient_mJ_per_K2_per_mol_of_atoms": 0.015, "density_g_per_cm3": 7.07, "volume_Å3_per_atom": 24.71, "magnetic_order": "none", "formation_energy_with_spin_orbit_eV_per_atom": -0.284, "band_gap_with_spin_orbit_eV": 0.07, "dimensions_of_bonding": 3, "is_polar": false, "nearest_neighbours_Å": {"In–S": 2.48, "Au–S": 2.49, "Hg–S": 2.56}, "neighbours": {"Hg": "4 S at 2.56 Å [HgS₄ tetrahedron]", "Au": "4 S at 2.49 Å [AuS₄ tetrahedron]", "In": "4 S at 2.48 Å [InS₄ tetrahedron]", "S": "1 In at 2.48 Å, 1 Au at 2.49 Å and 2 Hg at 2.56 Å"}, "lowest_mixture_of_other_formulas": [{"formula": "HgIn2S4", "space_group": "Fd-3m", "share_of_atoms": 0.438, "formation_energy_eV_per_atom": -0.653, "structure_is_from": "the Materials Project"}, {"formula": "HgAu2S2", "space_group": "C2/m", "share_of_atoms": 0.312, "formation_energy_eV_per_atom": -0.14, "structure_is_from": "OQMD"}, {"formula": "HgS", "space_group": "P3_221", "share_of_atoms": 0.25, "formation_energy_eV_per_atom": -0.242, "structure_is_from": "the Materials Project"}], "energy_above_that_mixture_meV_per_atom": 106}, "notes_on_the_results": {"notes": ["The states at the Fermi level are averaged over about 0.1 eV. The mesh of k-points doesn't resolve so few, so they and the Sommerfeld coefficient are only rough.", "Through its 4 S, Hg shares corners with 4 Hg (Hg–S–Hg 107°), 4 Au and 4 In. Through its 4 S, Au shares corners with 8 Hg and 4 In. Through its 4 S, In shares corners with 8 Hg and 4 Au.", "The formation energy is relative to solid Hg, fcc Au, fcc In and orthorhombic S₈.", "No moments survive from a start with parallel spins.", "Any gap is under 0.05 eV, as the valence and conduction bands touch or nearly do. They are at most 0.01 eV apart.", "Its bands, in r²SCAN+rVV10, touch or overlap only slightly, and that functional can close a real gap."], "on_the_method": {"known_error": "On compounds with a large volume per atom in our tests, it missed measured formation enthalpies by 0.06 eV per atom and volumes by 1.7% on average. Its competing phases and elements may have used any of our builds. Put on one zero, their energies agreed within 0.13 meV per atom in nine of ten, but about one magnetic run in fifty ended in another state."}}, "run_times": {"relaxation_and_ground_state": ["The learned potential PET-MAD, first guess at the structure, which DFT may not use (8 atoms): 9 s on 4 vCPUs (AMD EPYC).", "r²SCAN+rVV10 single point, 5 runs (8 atoms): from 8 s (75 k-points, light settings) to 18 s (256 k-points) on 4 vCPUs (Intel Xeon), summing to 67 s.", "r²SCAN+rVV10 relaxation (8 atoms, 5×5×5 k-mesh, 5 steps): 20 s on 4 vCPUs (Intel Xeon).", "r²SCAN+rVV10 single point with band energies, 4 runs (8 atoms, 147 k-points): from 15 s (bands at 14 k-points) to 26 s (bands at 70 k-points) on 4 vCPUs (Intel Xeon), summing to 72 s.", "r²SCAN+rVV10 single point with band energies (8 atoms, 147 k-points, bands at 338 k-points): 33 s on 16 vCPUs (Intel Xeon).", "r²SCAN+rVV10 single point with density of states (8 atoms, 5×5×5 k-mesh, 10×10×10 k-mesh for the density of states): 14 s on 16 vCPUs (Intel Xeon).", "r²SCAN+rVV10+SOC single point with density of states (8 atoms, 5×5×5 k-mesh, 10×10×10 k-mesh for the density of states): 85 s on 16 vCPUs (Intel Xeon).", "r²SCAN+rVV10+SOC single point with band energies, 2 runs (8 atoms, 5×5×5 k-mesh): 16 s (bands at 10 k-points) and 22 s (with a search for the band edges over many further k-points) on 16 vCPUs (Intel Xeon).", "Together these used 57 vCPU-minutes."]}}